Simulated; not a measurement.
{"formula": "Sc3Co2Zn", "space_group": "P4/mmm", "property": "relaxed structure and formation energy", "method": {"name": "r²SCAN", "program": "dft", "known_error": "On magnetic metals in our tests, it missed measured formation enthalpies by 0.08 eV per atom and volumes by 2% on average. Its competing phases and elements may have used any of our builds. Put on one zero, their energies agreed within 0.13 meV per atom in nine of ten, but about one magnetic run in fifty ended in another state."}, "notes": ["A learned potential took the relaxation's first steps, and DFT finished it. No distortion of lower symmetry was looked for, except any that an order of spins or orbitals brings, so the crystal may be unstable against one.", "The hull is built from a list of measured and predicted phases of these elements, in the same method. Most of those were relaxed by a learned potential and then loosely by DFT, which in a few left the potential's cell as it was.", "In our tests the cohesive energies of 22 transition metals missed by 0.4 eV per atom on average, and a compound carries its elements' errors in proportion.", "The states at the Fermi level are averaged over about 0.1 eV.", "A label such as Sc1 counts that element's sites, in the structure's order.", "The formation energy is relative to hcp Sc (ferromagnetic in r²SCAN, unlike the real metal; the moments lower that metal by about 40 meV per Sc atom), ferromagnetic fcc Co (lower in r²SCAN than its usual form) and hcp Zn.", "Our list of phases has no other structure of this formula, so none was compared.", "r²SCAN puts the magnetic metals Cr, Fe and Co too low in energy beside many of their compounds, so one that has been made can seem unstable, most of all where that element is among its competing phases. In our tests, the formation energies of CoSb, Co₂P, Zr₂Co, HfCo₂, FeGe, FeSi and Cr₃Si lay about 0.1 to 0.2 eV per atom above measured ones, but those of Pt's alloys with Cr or Fe (CrPt₃, FePt, FePt₃ and Fe₃Pt) lay about as far below.", "r²SCAN can give a metal moments that are too large, or that the real one lacks, and can choose the wrong order."], "structure": {"cell": {"a": 3.184, "c": 9.831}, "sites": [["Sc", "1a", 0, 0, 0], ["Sc", "2g", 0, 0, 0.3143], ["Co", "2h", 0.5, 0.5, 0.163], ["Zn", "1d", 0.5, 0.5, 0.5]], "relaxed_in": "r²SCAN", "before_relaxation": {"source": "a calculated one from the Open Quantum Materials Database", "space_group": "P4/mmm", "cell": {"a": 3.158, "c": 9.914}, "sites": [["Sc", "1a", 0, 0, 0], ["Sc", "2g", 0, 0, 0.3109], ["Co", "2h", 0.5, 0.5, 0.1602], ["Zn", "1d", 0.5, 0.5, 0.5]]}}, "values": {"formation_energy_eV_per_atom": -0.354, "energy_above_hull_meV_per_atom": 0, "cohesive_energy_eV_per_atom": 4.19, "band_gap_eV": 0.0, "states_at_fermi_level_per_eV_per_atom": 0.46, "unenhanced_sommerfeld_coefficient_mJ_per_K2_per_mol_of_atoms": 1.08, "density_g_per_cm3": 5.3, "volume_Å3_per_atom": 16.61, "magnetic_order": "antiferromagnetic", "kind_of_order_is_decided_in_this_method": true, "net_moment_μB_per_formula_unit": 0.0, "dimensions_of_bonding": 3, "is_polar": false, "nearest_neighbours_Å": {"Sc–Co": 2.7, "Sc–Zn": 2.9}, "neighbours": {"Sc1": "8 Co at 2.76 Å and 6 Sc (2 at 3.09 and 4 at 3.18 Å)", "Sc2": "4 Co at 2.70 Å, 4 Zn at 2.90 Å and 6 Sc (1 at 3.09, 4 at 3.18 and 1 at 3.65 Å)", "Co": "8 Sc (4 at 2.70 and 4 at 2.76 Å), 5 Co (4 at 3.18 and 1 at 3.21 Å) and 1 Zn at 3.31 Å", "Zn": "8 Sc at 2.90 Å, 4 Zn at 3.18 Å and 2 Co at 3.31 Å"}, "lowest_mixture_of_other_formulas": [{"formula": "Sc4Co3Zn", "space_group": "P4/mmm", "share_of_atoms": 0.667, "formation_energy_eV_per_atom": -0.338, "structure_is_by_analogy": true}, {"formula": "Sc2CoZn", "space_group": "P4/mmm", "share_of_atoms": 0.333, "formation_energy_eV_per_atom": -0.376, "structure_is_from": "Alexandria"}], "energy_above_that_mixture_meV_per_atom": -4}, "notes_on_the_results": {"notes": ["The relaxed crystal is itself among the listed phases, one from OQMD."]}, "run_times": {"relaxation_and_ground_state": ["The learned potential PET-OMat, first guess at the structure, which DFT may not use (6 atoms): 7 s on 4 vCPUs (AMD EPYC).", "r²SCAN single point, 18 runs: from 7 s (6 atoms, 100 k-points, spin-polarised) to 46 s (12 atoms, 200 k-points, spin-polarised, light settings) on 4 vCPUs (Intel Xeon), summing to 7.2 min.", "r²SCAN single point (12 atoms, 484 k-points, spin-polarised): 13 s on 16 vCPUs (Intel Xeon).", "r²SCAN relaxation, 4 runs (spin-polarised): from 13 s (6 atoms, 392 k-points, 6 steps) to 35 s (12 atoms, 484 k-points, 5 steps) on 16 vCPUs (Intel Xeon), summing to 87 s.", "r²SCAN single point (6 atoms, 324 k-points, spin-polarised, light settings): 25 s on 4 vCPUs (Intel Xeon).", "r²SCAN single point with band energies (12 atoms, 484 k-points, bands at 126 k-points, spin-polarised): 34 s on 16 vCPUs (Intel Xeon).", "Together these used 67 vCPU-minutes."]}}